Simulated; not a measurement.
{"formula": "Pt2GaSb", "space_group": "P-6m2", "property": "Bader charges", "method": {"name": "r²SCAN, with Bader's analysis of the density", "program": "our DFT code", "known_error": "In our tests on over 100 crystals, our DFT code's and VASP's mean charges of an element differed by 0.01 e in the median, and by about 0.3 e at most, in perchlorates, where our DFT code's match a calculation with all the electrons."}, "notes": ["A Bader charge is not an oxidation state: in a salt it's usually smaller, and in an alloy it also counts how the atoms share the space.", "Our own script averages the atoms' charges, and gives any maximum of the density on a bond between two like atoms of a non-metal or metalloid to those atoms.", "Electrons between the atoms, as in an electride, count as an atom's unless the density has a maximum there.", "The values leave out spin–orbit coupling."], "structure": {"cell": {"a": 4.009, "c": 5.421}, "sites": [["Pt", "2g", 0, 0, 0.2436], ["Ga", "1c", "1/3", "2/3", 0], ["Sb", "1f", "2/3", "1/3", 0.5]], "relaxed_in": "r²SCAN", "starting_structure": "a calculated one, made by putting other elements into a structure from the Materials Project or the Crystallography Open Database and relaxing it with the learned potential PET-OMat"}, "values": {"mean_charges_e": {"Pt": -0.79, "Ga": 0.79, "Sb": 0.79}, "mean_basin_volumes_Å3": {"Pt": 21.3, "Ga": 13.7, "Sb": 19.1}}, "ground_state": {"method": "r²SCAN", "program": "our DFT code", "energy_above_hull_meV_per_atom": 42, "magnetic_order": "none"}, "run_times": {"this_property": ["Our DFT code, r²SCAN single point with Bader charges (4 atoms, 3,468 k-points): 26 s on 4 vCPUs (AMD EPYC)."]}}